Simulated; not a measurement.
{"formula": "Cs6GaSb3", "space_group": "P2_1/m", "property": "spin–orbit splittings at the band edges", "method": {"name": "r²SCAN with spin–orbit coupling", "program": "dft", "known_error": "In our tests on 11 semiconductors with no atom heavier than tellurium, r²SCAN's split-off energies were typically 5% under the measured ones (in Carrier and Wei, arXiv:cond-mat/0403409), while its gaps are usually too narrow, and its spin splittings have had only one test against measurement (Sakano et al., arXiv:1205.3005)."}, "notes": ["The bands, and so the gap, were made self-consistent with spin–orbit coupling, with no atom moved.", "The crystal has an inversion, which with time reversal keeps every level twofold, so no band's spins are split.", "Coordinates of k are in the reciprocal axes of the conventional cell.", "The remaining notes are on the crystal's structure and ground state.", "Without spin–orbit coupling, a narrow gap in r²SCAN+rVV10 of a compound of Sb, Te, Hg or Tl can be too wide as well as too narrow."], "structure": {"cell": {"a": 10.785, "b": 6.456, "c": 12.675, "beta": 101.21}, "sites": [["Cs", "2e", 0.0437, 0.25, 0.0789], ["Cs", "2e", 0.0522, 0.25, 0.4455], ["Cs", "2e", 0.3692, 0.25, 0.9811], ["Cs", "2e", 0.378, 0.25, 0.3253], ["Cs", "2e", 0.4018, 0.25, 0.6343], ["Cs", "2e", 0.7406, 0.25, 0.2162], ["Ga", "2e", 0.8249, 0.25, 0.7206], ["Sb", "2e", 0.0714, 0.25, 0.7675], ["Sb", "2e", 0.6901, 0.25, 0.876], ["Sb", "2e", 0.7127, 0.25, 0.5178]], "relaxed_in": "r²SCAN+rVV10", "starting_structure": "a measured one from the Crystallography Open Database"}, "values": {"r²SCAN_gap_without_the_coupling_eV": 1.04, "r²SCAN_gap_with_the_coupling_eV": 1.01, "valence_top_at": "zone-boundary point k = (0.5, 0, 0)", "conduction_bottom_at": "Γ", "valence_spin_splitting_meV": 0, "valence_spin_splitting_coefficient_α_eV_Å": 0, "conduction_spin_splitting_meV": 0, "conduction_spin_splitting_coefficient_α_eV_Å": 0}, "ground_state": {"method": "r²SCAN+rVV10", "program": "dft", "energy_above_hull_meV_per_atom": 0, "magnetic_order": "none"}, "notes_on_the_results": {"notes": ["Without the coupling, neither edge is a threefold level that lies clear of the other bands, so no split-off energy is given."]}, "run_times": {"this_property": ["r²SCAN single point (20 atoms, 12 k-points): 20 s on 4 vCPUs (AMD EPYC).", "r²SCAN single point (20 atoms, 50 k-points): 14 s on 16 vCPUs (AMD EPYC).", "r²SCAN single point with band energies, 2 runs (20 atoms, 12 k-points): 17 s (bands at 20 k-points) and 28 s (bands at 48 k-points) on 16 vCPUs (AMD EPYC).", "r²SCAN+SOC single point with band energies (20 atoms, 12 k-points, with a search for the band edges over many further k-points): 43 s on 16 vCPUs (AMD EPYC).", "Together these used 29 vCPU-minutes."]}}